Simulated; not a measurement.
{"formula": "V3Pt", "space_group": "Pm-3n", "property": "surface energy and work function", "of": {"face": "(1 0 0)", "terminations": ["V, with V2Pt at 1.20 Å beneath it as cut", "V2Pt, with V at 1.20 Å beneath it as cut"]}, "method": {"name": "r²SCAN on a slab", "program": "dft"}, "notes": ["The cut breaks 39.2 V–V (2.40 to 2.94 Å) and 26.1 V–Pt (2.68 Å) bonds per nm², for the two new faces together.", "The slab's two sides differ, so its energy and stress are their means, and any pair of numbers is in the order of the terminations.", "The slab is bare and stoichiometric. A learned potential (PET-OMat) chose its cut and starting positions, from which r²SCAN relaxed it, with its middle held.", "The values leave out spin–orbit coupling.", "The remaining notes are on the crystal's structure and ground state.", "r²SCAN can give a metal moments that are too large, or that the real one lacks, and can choose the wrong order."], "caution": "Some of these results are doubtful; see the notes after them.", "values": {"mean_surface_energy_J_per_m2": null, "work_function_eV": null}, "structure": {"cell": {"a": 4.794}, "sites": [["V", "6c", 0.25, 0, 0.5], ["Pt", "2a", 0, 0, 0]], "relaxed_in": "r²SCAN", "starting_structure": "a measured one from the Crystallography Open Database", "slab": {"atoms": 24, "thickness_A": 14.4, "surface_cell": {"a": 4.79, "b": 4.79, "gamma": 90.0}}}, "ground_state": {"method": "r²SCAN", "program": "dft", "energy_above_hull_meV_per_atom": 0, "magnetic_order": "antiferromagnetic"}, "notes_on_the_results": {"notes": ["The slab, or the cell that it's set against, may not have kept the crystal's state of spins and orbitals. So its figures are unreliable, and none is given as a value."], "on_the_method": {"known_error": "None applies, since it gives no value."}}, "run_times": {"this_property": ["The learned potential PET-OMat, first guess at the structure, which DFT may not use (8 atoms): 8 s on 4 vCPUs (Intel Xeon).", "The learned potential PET-OMat, screening and relaxations of candidate slabs, 3 runs (at most 96 atoms): from 35 s (1 face) to 76 s (8 faces) on 16 vCPUs, summing to 2.6 min.", "r²SCAN relaxation in a fixed cell, with its SCF unconverged, 4 runs (spin-polarised, cell with vacuum): from 24 min (32 atoms, 36 k-points) to 4.8 h (64 atoms, 24 k-points) on 16 vCPUs, summing to 6.8 h.", "r²SCAN relaxation in a fixed cell, 2 runs (spin-polarised, cell with vacuum): 86 min (32 atoms, 36 k-points, 5 steps) and 2.1 h (24 atoms, 64 k-points, 9 steps) on 32 vCPUs (Intel Xeon).", "r²SCAN relaxation in a fixed cell, 4 runs (spin-polarised, cell with vacuum): from 31 min (24 atoms, 48 k-points, 7 steps) to 2.8 h (48 atoms, 32 k-points, 7 steps) on 16 vCPUs, summing to 6.3 h.", "r²SCAN single point, 10 runs (spin-polarised): from 2.0 min (8 atoms, 2,016 k-points) to 2.1 h (48 atoms, 48 k-points, cell with vacuum) on 16 vCPUs (AMD EPYC), summing to 3.8 h.", "r²SCAN single point, with its SCF unconverged, 2 runs (48 atoms, 72 k-points, spin-polarised, cell with vacuum): 66 to 89 min each on 32 vCPUs (AMD EPYC).", "r²SCAN single point, out of memory (48 atoms, 72 k-points, spin-polarised, cell with vacuum): 6 s on 32 vCPUs (AMD EPYC).", "r²SCAN relaxation in a fixed cell, out of memory (64 atoms, 24 k-points, spin-polarised, cell with vacuum): 4 s on 32 vCPUs (AMD EPYC).", "Together these used 469 vCPU-hours.", "These runs were for 7 cuts of its faces together."]}}